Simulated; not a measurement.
{"formula": "C8H12CdCl2N6O6", "space_group": "P-1", "property": "effective masses", "method": {"name": "r²SCAN+rVV10 without spin–orbit coupling or phonons, as the bare bands' conductivity masses, averaged over each edge's carriers at 300 K", "program": "The DFT code and BoltzTraP2 26.3.1"}, "notes": ["A carrier's mass is the harmonic mean over directions.", "The distance to the next band is the least at one k-point, among the states within 0.1 eV of the edge.", "A density-of-states mass gives the effective density of states at 300 K, and can lie under the conductivity mass where a band isn't parabolic.", "Values are capped at 50 mₑ. A heavier mass is only rough, and the interpolation's noise can make it far too light.", "Coordinates of k are in the reciprocal axes of the conventional cell.", "The remaining notes are on the crystal's structure and ground state.", "The gap in r²SCAN+rVV10 is typically 20 to 30% too narrow, by our tests."], "caution": "Some of these results are doubtful; see the notes after them.", "structure": {"cell": {"a": 7.208, "b": 9.765, "c": 10.818, "alpha": 81.65, "beta": 81.91, "gamma": 77.16}, "sites": [["Cd", "1a", 0, 0, 0], ["Cd", "1d", 0.5, 0, 0], ["C", "2i", 0.0213, 0.313, 0.8537], ["C", "2i", 0.0977, 0.5392, 0.7306], ["C", "2i", 0.1136, 0.1672, 0.7174], ["C", "2i", 0.1469, 0.2998, 0.6583], ["C", "2i", 0.1663, 0.0568, 0.6467], ["C", "2i", 0.2707, 0.2178, 0.4772], ["C", "2i", 0.3018, 0.5583, 0.7263], ["C", "2i", 0.3841, 0.5227, 0.8491], ["O", "2i", 0.1561, 0.7985, 0.5184], ["O", "2i", 0.2894, 0.6749, 0.3657], ["O", "2i", 0.2905, 0.4965, 0.9505], ["O", "2i", 0.3808, 0.868, 0.3849], ["O", "2i", 0.4318, 0.4756, 0.1621], ["O", "2i", 0.4669, 0.194, 0.8457], ["N", "2i", 0.0334, 0.1801, 0.8398], ["N", "2i", 0.0858, 0.3905, 0.7472], ["N", "2i", 0.2215, 0.3293, 0.5417], ["N", "2i", 0.2462, 0.0855, 0.5282], ["N", "2i", 0.2733, 0.7773, 0.4238], ["N", "2i", 0.3531, 0.2322, 0.3586], ["H", "2i", 0.0325, 0.6404, 0.0602], ["H", "2i", 0.0046, 0.5897, 0.8069], ["H", "2i", 0.0442, 0.5868, 0.6415], ["H", "2i", 0.1497, 0.9493, 0.6764], ["H", "2i", 0.2909, 0.0023, 0.4729], ["H", "2i", 0.3046, 0.6698, 0.6958], ["H", "2i", 0.3535, 0.3317, 0.3167], ["H", "2i", 0.5551, 0.2448, 0.8689], ["H", "2i", 0.3517, 0.1604, 0.3], ["H", "2i", 0.3985, 0.4985, 0.6564], ["H", "2i", 0.3843, 0.4836, 0.077], ["H", "2i", 0.5226, 0.1691, 0.7608], ["Cl", "2i", 0.1866, 0.1143, 0.1359], ["Cl", "2i", 0.3202, 0.8449, 0.905]], "relaxed_in": "r²SCAN+rVV10", "starting_structure": "a measured one from the Crystallography Open Database"}, "values": {"electron_mass_mₑ": 31, "electron_masses_by_direction_mₑ": {"at 17° from [101]": 21, "at 7° from [10−1]": 22, "at 3° from the normal to the ac plane": "over 50"}, "electron_density_of_states_mass_mₑ": 12, "effective_density_of_conduction_states_at_300_K_per_cm3": 1.1e+21, "conduction_bottom_at": "zone-boundary point k = (0.5, 0.5, 0)", "distance_to_the_next_conduction_band_eV": 0.0, "hole_mass_mₑ": 8.4, "hole_masses_by_direction_mₑ": {"at 4° from the normal to the ab plane": 3.5, "at 10° from [110]": 17, "at 9° from [1−10]": "over 50"}, "hole_density_of_states_mass_mₑ": 11, "effective_density_of_valence_states_at_300_K_per_cm3": 9.4e+20, "valence_top_at": "near k = (−0.08, 0.3, 0.36)", "distance_to_the_next_valence_band_eV": 0.0}, "ground_state": {"method": "r²SCAN+rVV10", "program": "dft", "energy_above_hull_meV_per_atom": 246, "magnetic_order": "none"}, "notes_on_the_results": {"notes": ["Electrons, whose edge lies at the zone-boundary point k = (0.5, 0.5, 0): 21.3 mₑ at 17° from [101], 21.8 at 7° from [10−1] and 200 at 3° from the normal to the ac plane, with a harmonic mean of 30.7. Their density-of-states mass, with all bands and valleys, is 12.2 mₑ. At the edge's own wavevector, the next band lies 0.13 eV higher. Among the states within 0.1 eV of the edge, that vertical distance falls to zero.", "Holes, whose edge lies at a point near k = (−0.08, 0.3, 0.36): 3.47 mₑ at 4° from the normal to the ab plane, 17.3 at 10° from [110] and 88 at 9° from [1−10], with a harmonic mean of 8.39. Their density-of-states mass, with all bands and valleys, is 11.2 mₑ. At the edge's own wavevector, the next band lies 0.07 eV lower. Among the states within 0.1 eV of the edge, that vertical distance falls to zero."], "on_the_method": {"known_error": "We have no test on bands as narrow as its electrons' and holes', whose masses depend strongly on the functional, and whose real carriers often hop as small polarons."}}, "run_times": {"this_property": ["r²SCAN+rVV10 single point with band energies, 6 runs (70 atoms, 18 k-points): from 12 s (bands at 2 k-points) to 97 s (bands at 320 k-points) on 16 vCPUs (AMD EPYC), summing to 6.6 min.", "BoltzTraP2, band interpolation and Boltzmann transport (70 atoms, 7 bands, 548 irreducible k-points): 5 s on 4 vCPUs (AMD EPYC).", "Together these used 1.8 vCPU-hours."]}}